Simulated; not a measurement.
{"formula": "InGaAlSb3", "space_group": "Imm2", "property": "surface energy and band edges", "of": {"face": "(0 1 1)", "terminations": ["In, with Sb at 0.39 Å beneath it as cut", "Sb, with Al at 0.35 Å beneath it as cut"]}, "method": {"name": "r²SCAN+rVV10 on a slab", "program": "dft"}, "notes": ["The cut breaks 2.3 Al–Sb (2.67 Å), 2.3 Ga–Sb (2.67 Å) and 2.3 In–Sb (2.79 Å) bonds per nm², for the two new faces together.", "The slab's two sides differ, so its energy and stress are their means, and any pair of numbers is in the order of the terminations.", "The slab is bare and stoichiometric. A learned potential (PET-OMat) chose its cut.", "The values leave out spin–orbit coupling.", "The remaining notes are on the crystal's structure and ground state.", "Without spin–orbit coupling, a narrow gap in r²SCAN+rVV10 of a compound of Sb, Te, Hg or Tl can be too wide as well as too narrow.", "With spin–orbit coupling a gap in r²SCAN+rVV10 is usually too narrow, so it needn't be nearer the real one than the gap without."], "caution": "Some of these results are doubtful; see the notes after them.", "values": {"mean_surface_energy_J_per_m2": null, "ionisation_energy_eV": null, "electron_affinity_eV": null}, "structure": {"cell": {"a": 4.417, "b": 4.424, "c": 18.834}, "sites": [["In", "2a", 0, 0, 0], ["Ga", "2a", 0, 0, 0.3305], ["Al", "2a", 0, 0, 0.6705], ["Sb", "2b", 0, 0.5, 0.2509], ["Sb", "2b", 0, 0.5, 0.5911], ["Sb", "2b", 0, 0.5, 0.9095]], "relaxed_in": "r²SCAN+rVV10", "starting_structure": "a calculated one from the Materials Project", "slab": {"atoms": 36, "thickness_A": 25.8, "surface_cell": {"a": 4.42, "b": 9.92, "gamma": 77.1}}}, "ground_state": {"method": "r²SCAN+rVV10", "program": "dft", "energy_above_hull_meV_per_atom": 13, "magnetic_order": "none"}, "notes_on_the_results": {"notes": ["As cut, the slab has an electric field inside, from a polar cut or from charge that passes between its sides, and it wasn't relaxed. Another termination of this face needn't have one. Such a field tilts a slab's levels, and makes its energy depend on its thickness. So its figures are unreliable, and none is given as a value."], "on_the_method": {"known_error": "None applies, since it gives no value."}}, "run_times": {"this_property": ["The learned potential PET-OMat, first guess at the structure, which DFT may not use (6 atoms): 8 s on 4 vCPUs (AMD EPYC).", "The learned potential PET-OMat, screening and relaxations of candidate slabs, 5 runs (at most 128 atoms): from 24 s (1 face) to 2.6 min (15 faces) on 16 vCPUs, summing to 5.3 min.", "r²SCAN+rVV10 relaxation in a fixed cell, 7 runs (cell with vacuum): from 23 s (24 atoms, 16 k-points, 4 steps) to 1.9 min (36 atoms, 45 k-points, 6 steps) on 16 vCPUs (AMD EPYC), summing to 7.9 min.", "r²SCAN+rVV10 single point, 25 runs: from 12 s (12 atoms, 100 k-points) to 3.0 min (36 atoms, 78 k-points, cell with vacuum) on 16 vCPUs (AMD EPYC), summing to 29 min.", "r²SCAN+rVV10 single point, 5 runs: from 17 s (6 atoms, 168 k-points) to 28 s (30 atoms, 4 k-points, cell with vacuum) on 4 vCPUs (AMD EPYC), summing to 1.9 min.", "r²SCAN+rVV10 single point with band energies, 2 runs (cell with vacuum): 56 s (36 atoms, 25 k-points, bands at 20 k-points) and 2.4 min (48 atoms, 14 k-points, bands at 15 k-points) on 16 vCPUs (AMD EPYC).", "r²SCAN+rVV10 single point with band energies, 2 runs (6 atoms, bands at 1 k-point): 13 s (72 k-points) and 15 s (147 k-points) on 4 vCPUs (AMD EPYC).", "HSE06 single point with band energies (6 atoms, 72 k-points, bands at 2 k-points): 33 s on 16 vCPUs (Intel Xeon).", "HSE06 single point, 3 runs (cell with vacuum): from 8.6 min (24 atoms, 9 k-points) to 22 min (30 atoms, 4 k-points) on 16 vCPUs (AMD EPYC), summing to 47 min.", "Together these used 25 vCPU-hours.", "These runs were for 7 cuts of its faces together."]}}